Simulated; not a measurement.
{"formula": "Hf2V4Cu3C3", "space_group": "C2/c", "property": "orbital make-up of the electronic states", "method": {"name": "r²SCAN, with Löwdin's projections of the states", "program": "our DFT code", "known_error": "In our tests on 61 crystals, our DFT code and VASP agreed within 0.05 eV on a centre and 1 point on a share nine times in ten, but another choice of orbitals often changes a share by 10 to 60% of itself, and typically moves a centre by 0.1 eV, or by 0.3 for an early metal's d and 0.7 for a metal's p."}, "notes": ["Our DFT code projects the states on free atoms' orbitals, made orthogonal by Löwdin's method, and our own script averages over energy, so counts and shares are approximate.", "A shell's centre is the mean energy of the middle 80% of its filled states, over all its element's atoms, and its marks are the means around their 10% and 90% points. Its count includes its share of the bonds, so a formally empty shell has one too.", "Energies are from the Fermi level, and states are counted down to −12 eV, or −17 for Hf 5d, V 3d and C 2p. A shell may have gaps between its marks, so its centre is a mean and needn't be a level. Weight in a distant band can pull a mark far out, and the centre too.", "Densities of states are of both spins, and are converged to about 5%, except beside narrow peaks and in dips. Those at the Fermi level are averaged over about 0.1 eV, so beside a steep edge they take in its tail.", "The rest of the states lies in shells that aren't named, such as most elements' outer s, or in no orbital, as between the atoms. Most metals' empty p shells aren't projected on, so their neighbours' counts and shares take in part of that weight.", "These states are calculated without spin–orbit coupling, which would split Hf 5d."], "values": {"filled_shells": {"Hf 5d": {"electrons_per_atom": 3.0, "centre_eV": -2.96, "lower_mark_eV": null, "upper_mark_eV": -0.5}, "V 3d": {"electrons_per_atom": 3.9, "centre_eV": -2.5, "lower_mark_eV": -6.2, "upper_mark_eV": -0.3}, "Cu 3d": {"electrons_per_atom": 9.6, "centre_eV": -3.18, "lower_mark_eV": -4.0, "upper_mark_eV": -2.1}, "C 2p": {"electrons_per_atom": 3.3, "centre_eV": -4.31, "lower_mark_eV": -6.0, "upper_mark_eV": -2.8}}, "states_at_the_fermi_level_per_eV_per_atom": 0.68, "mean_states_per_eV_per_atom_in_ranges_from_the_fermi_level": {"−1.5 to 0 eV": 0.7, "−0.3 to 0 eV": 0.71, "0 to 0.3 eV": 0.67, "0 to 1.5 eV": 0.64}, "shares_at_the_fermi_level_percent": {"V 3d": 58, "Hf 5d": 17, "Cu 3d": 8, "C 2p": 3, "the rest": 14}, "states_at_the_fermi_level_per_eV_per_atom_of_its_element": {"Hf 5d": 0.68, "V 3d": 1.18, "Cu 3d": 0.21, "C 2p": 0.09}}, "structure": {"cell": {"a": 8.926, "b": 5.149, "c": 13.103, "beta": 103.22}, "sites": [["Hf", "8f", 0.0417, 0.0806, 0.8835], ["V", "8f", 0.1098, 0.4083, 0.0808], ["V", "8f", 0.227, 0.4201, 0.4192], ["Cu", "4e", 0, 0.4276, 0.25], ["Cu", "8f", 0.2442, 0.1592, 0.2514], ["C", "4c", 0.25, 0.25, 0], ["C", "8f", 0.085, 0.2551, 0.5]], "relaxed_in": "r²SCAN", "starting_structure": "a calculated one from the Open Quantum Materials Database"}, "ground_state": {"method": "r²SCAN", "program": "our DFT code", "energy_above_hull_meV_per_atom": 54, "magnetic_order": "none"}, "notes_on_the_results": {"notes": ["Part of Hf 5d lies far down, among the s bands, which pull its lower mark down to −7.9 eV, so that isn't given as a value.", "Within 1.5 eV of the Fermi level the density of states, per eV and atom and averaged over about 0.1 eV, is highest (0.82) at −1.15 eV. Within 1.5 eV of the Fermi level it is lowest (0.44) at −0.65 eV."]}, "run_times": {"this_property": ["Our DFT code, r²SCAN single point with density of states (24 atoms, 8×8×8 k-mesh, 15×15×15 k-mesh for the density of states): 4.6 min on 16 vCPUs (AMD EPYC)."]}}